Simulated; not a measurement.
{"formula": "Ti6NiAl2", "space_group": "P-62m", "property": "optical response and colour of a metal", "method": {"name": "r²SCAN", "program": "dft", "known_error": "In our tests on 21 metals, its reflectance near 633 nm missed the measured one by 4 percentage points in the median, but by 19 to 28 in copper, TiN and AuAl₂, and in an earlier test by 38 in VN."}, "notes": ["The spectrum is that of independent particles, without local fields or spin–orbit coupling. The free electrons' damping isn't calculated, but taken as 0.1 eV. The transitions between bands are smeared by 0.1 eV, and their lifetimes, which would smooth peaks and dips, are left out.", "A reflectance is a flat surface's at normal incidence, and the colour is that of its mirror reflection in daylight. They and ε are means over polarisations. The film is free-standing and has that mean ε, and the sunlight is AM1.5G. The sphere is far smaller than the wavelength, and a value for a range is a mean over photon energy. The dip is the lowest clear local minimum from 390 to 750 nm, and its place is only rough.", "The lowest plasmon is taken as the first energy at which ε₁ rises through zero with an ε₂ under 2, or under 5 if that zero is sharp. The strongest peak of energy loss can lie far higher."], "caution": "Some of these results are doubtful; see the notes after them.", "values": {"unscreened_plasma_energy_of_free_electrons_eV": 3.42, "least_unscreened_plasma_energy_over_polarisations_eV": 1.56, "polarisation_of_plasmon_and_onset": "along c", "lowest_plasmon_eV": 5.36, "interband_onset_eV": null, "reflectance_percent": {"450 nm": 52, "550 nm": 54, "633 nm": 53, "650 nm": 54}, "permittivity_at_633_nm": {"ε1": 1.3, "ε2": 21}, "dip_in_reflectance": {"wavelength_nm": 420, "reflectance_percent": 49}, "interband_ε2": {"0.5 eV": 41, "0.75 eV": 28, "1 eV": 26, "1.25 eV": 30, "1.5 eV": 27, "2 eV": 20, "3 eV": 16, "5 eV": 5.7}, "colour_CIELAB": {"L*": 78, "a*": 1, "b*": 2, "C*": 2}, "sunlight_absorbed_by_an_opaque_piece_percent": 43, "daylight_through_a_10_nm_film_percent": 24, "width_of_hyperbolic_range_eV": 0.0, "absorption_of_a_small_sphere_in_water_um2_per_um3": {"400 to 700 nm": 14, "700 to 1350 nm": 4.8}, "mean_interband_ε2_from_800_to_2500_nm": 29}, "structure": {"cell": {"a": 7.395, "c": 3.067}, "sites": [["Ti", "3f", 0.3942, 0, 0], ["Ti", "3g", 0.7429, 0, 0.5], ["Ni", "1a", 0, 0, 0], ["Al", "2d", "1/3", "2/3", 0.5]], "relaxed_in": "r²SCAN", "starting_structure": "a calculated one from the Alexandria database"}, "ground_state": {"method": "r²SCAN", "program": "dft", "energy_above_hull_meV_per_atom": 33, "magnetic_order": "none"}, "notes_on_the_results": {"notes": ["The free electrons' plasma energy is 3.42 eV (1.6 across c and 5.5 along c). The plasmon is given for light polarised along c, where the crystal conducts best. That polarisation's ε₁ first rises through zero at 1.49 eV, but with an ε₂ of 23 that is too damped to count as a plasmon. The lowest zero that is sharp, or has little loss, is the plasmon at 5.36 eV. By axis, the lowest plasmons are: none under 8 eV (a zero at 2.87 eV is too damped) across c and 5.36 eV (a zero at 1.49 eV is too damped) along c.", "Up to 8 eV, the mean ε₂ of the transitions between bands has a local peak of 7.1 at 6.7 eV. For light polarised along c, the ε₂ of the transitions between bands is already over 1 at 0.3 eV, the lowest energy that is looked at, so no onset is given. A clear window, in which it stays under 1 just above the plasmon, is looked for only where the plasmon lies under 5 eV.", "At 633 nm, by axis, ε is 5.0 + 19i across c and −6.2 + 24i along c. Depending on the polarisation, it reflects 49% across c and 62% along c, a contrast of 13 points.", "The absorption of a small sphere of it in water has no strong, clear peak between 0.5 and 5 eV, but rises to 90 μm² per μm³ by 5 eV. The sphere's plasmon needs ε₁ near −3.5 and a small ε₂.", "From 0.3 eV, the lowest energy that is looked at, to 1.48 eV, ε₁ is negative for one polarisation and positive for another, and that is the widest of several such stretches. But to count as hyperbolic it has to be larger in size than ε₂ in both, and no such range is 0.05 eV wide. Within that stretch it comes nearest at 0.94 eV, where ε is 18 + 31i across c and −18 + 18i along c.", "Its free electrons move almost only along one direction. Such a metal often opens a gap by a Peierls distortion, which needs a larger cell or less symmetry than the relaxation allows."]}, "run_times": {"this_property": ["r²SCAN single point with independent-particle optics (9 atoms, 504 k-points, 131 bands, k·p interpolation between the k-points): 93 s on 4 vCPUs (AMD EPYC)."]}}